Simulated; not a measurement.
{"formula": "Bi2OS2", "space_group": "Ibam", "property": "band gap under pressure", "method": {"name": "r²SCAN+rVV10, from cells of slightly less and more volume with the shape and atoms relaxed, at 0 K", "program": "dft", "known_error": "In our tests of r²SCAN on nine mostly stiff crystals without moments, the gap's dE/d ln V was on average 1.0 eV from the measured one and its dE/dP 7 meV per GPa, though a soft crystal's error per GPa can be many times that."}, "notes": ["Its molecules, chains or layers are only weakly bound to one another, so the modulus, and any slope per GPa, is rough.", "The slopes leave out spin–orbit coupling, which can change them.", "The remaining notes are on the crystal's structure and ground state.", "Without spin–orbit coupling, the gap in r²SCAN+rVV10 of a compound of Pb, Bi or Po can be far wider than the real one, as it is in PbTe and Bi₂Te₃.", "With spin–orbit coupling a gap in r²SCAN+rVV10 is usually too narrow, so it needn't be nearer the real one than the gap without."], "caution": "Some of these results are doubtful; see the notes after them.", "structure": {"cell": {"a": 6.828, "b": 11.128, "c": 5.698}, "sites": [["Bi", "8j", 0.2225, 0.0954, 0], ["O", "4a", 0, 0, 0.25], ["S", "8j", 0.1516, 0.3691, 0]], "relaxed_in": "r²SCAN+rVV10", "starting_structure": "a calculated one from the Alexandria database"}, "values": {"gap_slope_with_pressure_meV_per_GPa": -99.5, "gap_slope_with_log_volume_eV": 4.99, "least_direct_gap_slope_with_log_volume_eV": 0.21, "hydrostatic_bulk_modulus_GPa": 50.1}, "ground_state": {"method": "r²SCAN+rVV10", "program": "dft", "energy_above_hull_meV_per_atom": 78, "band_gap_eV": 1.52, "band_gap_with_spin_orbit_eV": 1.07, "magnetic_order": "none"}, "notes_on_the_results": {"notes": ["With 2% less and more volume (steps of 0.02 in ln V), and the shape and atoms relaxed, the pressure changes by +1.11 and −0.89 GPa, which is a bulk modulus of 50.1 GPa. Each 1% of volume changes a by 0.25%, b by 0.49% and c by 0.26%.", "The r²SCAN+rVV10 gap changes by −103 meV when squeezed and by +96 meV when stretched, so dE/d ln V is 4.99 eV and dE/dP is −99.5 meV per GPa.", "The least direct gap changes by −8 meV when squeezed and by +1 meV when stretched, so its dE/d ln V is 0.21 eV and its dE/dP is −4.1 meV per GPa. The two sides differ, so that slope is rough.", "A slope of under 1 eV in the volume is within the method's error, so even its sign is unsure.", "The remaining notes are on the crystal's structure and ground state.", "The crystal lies 78 meV per atom above another structure of this formula, one from the Materials Project in space group P4/nmm."]}, "run_times": {"this_property": ["r²SCAN+rVV10 relaxation in a fixed cell, 8 runs (10 atoms, 200 k-points): from 7 s (3 steps) to 14 s (4 steps) on 16 vCPUs (AMD EPYC), summing to 85 s.", "r²SCAN+rVV10 single point with band energies, 3 runs (10 atoms, 48 k-points): from 11 s (bands at 37 k-points) to 14 s (bands at 59 k-points) on 4 vCPUs (AMD EPYC), summing to 37 s.", "Together these used 25 vCPU-minutes."]}}